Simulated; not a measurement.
{"formula": "WSi2", "space_group": "I4/mmm", "property": "the elastic constants, and the bulk, shear and Young's moduli", "method": {"name": "small strains, starting from the crystal as relaxed in rVV10", "program": "VASP 6.6.1", "run_in": "rVV10", "as_run": ["VASP strained the relaxed crystal, in rVV10."], "in_general": "The cell is strained slightly along each independent direction, its atoms are relaxed, and the elastic constants are read from the stresses, in the ground state's own method and magnetic order. The moduli are Hill's means for a dense polycrystal at 0 K. They say how a perfect crystal gives at first, and nothing of when it yields or breaks. Our DFT code, VASP or ABINIT gives the forces and stresses, and our own scripts fit the constants to them. Outside our DFT code they also relax the atoms, and they correct VASP's stress for its cutoff."}, "notes": ["VASP strained the relaxed crystal, in rVV10."], "structure": {"cell": {"a": 3.244, "c": 7.907}, "sites": [["W", "2a", 0, 0, 0], ["Si", "4e", 0, 0, 0.3344]], "relaxed_in": "rVV10", "starting_structure": "a measured one from the Crystallography Open Database"}, "values": {"bulk_modulus_in_GPa": 210, "shear_modulus_in_GPa": 186, "Young's_modulus_in_GPa": 430}, "notes_on_the_results": {"notes": ["Elastic constants in GPa (atoms relaxed under strains of about 2%, x along a and y in the plane of a and b): C₁₁ = 406, C₁₂ = 110, C₁₃ = 87.7, C₃₃ = 516, C₄₄ = 194, C₆₆ = 199.", "A polycrystal, by Hill's mean: bulk modulus 210 GPa, shear modulus 186 GPa, Young's modulus 430 GPa, Poisson's ratio 0.16."]}, "run_times": {"this_calculation": ["The learned potential PET-OMat, finite-difference Hessian to precondition DFT's relaxation, 4 runs (3 atoms): 11 to 12 s each on 4 vCPUs (AMD EPYC), summing to 45 s.", "VASP, rVV10 relaxation in a fixed cell for the elastic constants, 4 runs (3 atoms, 23×23×23 k-mesh): from 2.9 min (2 steps) to 10 min (3 steps) on 16 vCPUs, summing to 25 min.", "Together these used 6.7 vCPU-hours."]}}